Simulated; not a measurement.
{"material": "amorphous Si₇₀Zr₂₁B₉ oxynitride with 16% N", "nominal_atomic_percent": {"B": 3.2, "N": 10.31, "O": 54.11, "Si": 24.91, "Zr": 7.47}, "how_its_cells_were_made": "The learned potential PET-MAD-S 1.6 cooled 6 melts of about 103 atoms (starting temperature 4200 to 4400 K) at 110 to 120 K/ps, with its pressure corrected to DFT's, to 45% of their starting temperature, and then to 300 K in a few ps. VASP, in r²SCAN+rVV10 without spin, then relaxed each glass's atoms and volume at 0 K. Springs kept the hot anions from pairing. So fast a quench leaves more disorder than a real glass has, and the composition may really crystallise or unmix.", "cell": "Number 1 of 6. One cell's values scatter about the glass's.", "atoms_in_the_cell": {"B": 3, "N": 11, "O": 56, "Si": 26, "Zr": 8}, "structure": {"method": "A learned potential's quench, last relaxed in r²SCAN+rVV10 by our DFT code.", "cubic_cell_side_angstrom": 11.118, "positions_angstrom": {"B": [[8.87, 0.87, 8.48], [1.51, 10.1, 1.47], [5.18, 3.64, 8.95]], "N": [[7.2, 8.69, 2.14], [2.55, 8.55, 4.89], [0.96, 9.74, 0.23], [9.09, 0.19, 7.2], [5.2, 6.88, 10.09], [4.66, 4.82, 4.37], [2.85, 4.93, 0.58], [6.74, 8.97, 9.13], [2.64, 2.48, 3.34], [4.47, 9.54, 6.88], [7.51, 6.71, 8.44]], "O": [[0.19, 10.47, 8.39], [5.66, 6.51, 1.88], [2.54, 1.47, 8.31], [9.82, 8.35, 0.69], [0.81, 2.74, 1.46], [8.87, 6.74, 2.58], [9.71, 1.81, 3.0], [0.49, 1.66, 10.23], [4.76, 3.79, 1.82], [1.84, 0.27, 1.81], [1.94, 3.99, 7.15], [6.34, 4.29, 8.68], [9.02, 2.22, 8.53], [10.85, 9.46, 6.02], [1.6, 4.99, 4.56], [3.15, 2.13, 0.6], [1.78, 9.18, 2.55], [3.73, 0.16, 4.13], [0.31, 7.99, 9.46], [7.47, 2.85, 1.99], [10.5, 10.38, 3.26], [2.53, 8.03, 7.81], [0.85, 6.79, 0.52], [9.27, 8.74, 7.97], [2.0, 6.04, 9.4], [1.39, 0.62, 5.03], [3.39, 10.45, 9.25], [0.43, 6.5, 7.22], [0.35, 4.33, 10.57], [7.56, 4.81, 3.9], [4.76, 3.55, 10.23], [5.86, 0.49, 9.07], [4.47, 3.01, 7.93], [6.59, 10.37, 0.12], [4.44, 8.61, 2.65], [10.53, 3.13, 6.42], [5.86, 1.7, 4.21], [2.85, 6.72, 2.68], [7.76, 7.05, 0.06], [8.37, 0.13, 4.58], [8.33, 11.08, 1.93], [3.3, 8.35, 10.95], [5.66, 11.11, 2.24], [3.41, 1.91, 6.03], [5.97, 7.27, 4.37], [9.57, 2.7, 0.43], [6.47, 0.14, 6.52], [6.42, 5.49, 6.32], [9.95, 5.62, 4.79], [8.42, 0.14, 9.56], [8.62, 4.55, 7.41], [7.13, 8.68, 6.41], [7.96, 2.33, 6.13], [4.25, 6.88, 6.26], [5.87, 9.99, 4.47], [9.69, 4.32, 2.46]], "Si": [[9.02, 5.39, 3.5], [2.96, 8.23, 3.27], [6.81, 7.27, 9.91], [3.39, 8.25, 6.31], [2.9, 2.79, 7.36], [6.95, 10.32, 1.66], [2.11, 1.87, 1.86], [3.91, 3.56, 0.47], [7.98, 0.72, 6.02], [5.32, 6.06, 5.29], [0.19, 8.22, 11.1], [6.95, 10.59, 9.72], [8.47, 7.71, 1.38], [7.2, 5.24, 7.69], [1.45, 5.47, 10.86], [2.75, 1.39, 4.6], [5.97, 9.74, 6.05], [1.22, 7.11, 8.44], [9.06, 2.91, 1.97], [9.26, 0.28, 3.2], [5.3, 0.26, 3.78], [7.74, 8.28, 7.86], [9.09, 3.04, 7.09], [11.12, 2.86, 0.06], [10.15, 9.97, 7.37], [5.9, 7.79, 2.85]], "Zr": [[4.07, 6.74, 0.74], [4.34, 0.44, 7.87], [4.2, 8.47, 9.26], [6.15, 3.53, 3.34], [2.99, 4.67, 3.29], [0.84, 9.95, 4.52], [0.3, 4.9, 6.0], [1.42, 0.04, 9.7]]}}, "density": {"method": "The volume that VASP's r²SCAN+rVV10 gave after the learned potential's quench.", "known_error": "It was 4% from the measured density (root mean square) in 45 oxide glasses and dense films.", "g_per_cm3": 3.07}, "thermal_conductivity": {"method": "Calculated by the harmonic theory of Allen and Feldman, in r²SCAN+rVV10 without spin, by our plane-wave PAW DFT code. That relaxed the cell's atoms again at its volume, to 0.003 eV/Å, and found its force constants by perturbation theory, at 500 eV and Γ. They were interpolated to 4×4×4 wavevectors, with the long-ranged forces of the Born charges. A mode's diffusivity sums its couplings to the others by the heat flux, and we gave that sum's delta function a Gaussian's standard deviation of 1.4 meV, which is four spacings of the lower half of the modes. The modes have Bose–Einstein statistics, and the structure is frozen at every temperature. Anharmonicity, the long free paths of sound waves, any electrons' heat and a film's interfaces are left out.", "known_error": "It usually reads low, and it failed its check on films. For about 55 bulk oxide glasses at room temperature, it gave a median 0.8 of the measured value, and 0.65 to 1.1 for eight in ten. About a quarter of those were measured as diffusivities, which we multiplied by our own heat capacities. For 19 oxide and nitride films the median was 0.8 too, but that range was 0.5 to 1.6, and it predicted the changes between one laboratory's films no better than assuming none. In–Zn and In–Ga–Zn oxides read 0.45 to 0.75, and no oxide of Hf or Zr could be checked. Other temperatures are nearly unchecked, and the cold values can be much lower still, as Si₃N₄'s was at 100 K.", "at_300_k_w_per_m_k": 0.824, "along_x_y_and_z_at_300_k_w_per_m_k": [0.77, 0.798, 0.904], "by_temperature_w_per_m_k": {"100 K": 0.415, "150 K": 0.573, "200 K": 0.683, "250 K": 0.763, "300 K": 0.824, "400 K": 0.909, "500 K": 0.962, "600 K": 0.997}}, "dielectric_response": {"method": "Perturbation theory in r²SCAN+rVV10 by our DFT code, on a shifted 2×2×2 mesh, with the ions' part from the harmonic modes at Γ. One soft mode can dominate that part in a cell.", "known_error": "These weren't themselves checked against measurements. In 356 oxide cells both constants were a median 2% above those of a method in VASP, whose static constant erred by about 25% against measured oxides. That one was 1.6 to 1.8 times too high for five of nine films with much La or Zr, and only 0.4 to 0.6 of the four highest measured constants, those of Nb₂O₅, SrTa₂O₆, LaLuO₃ and a bismuth borate.", "electronic_dielectric_constant": 2.95, "static_dielectric_constant": 6.97, "mean_born_charges_e": {"B": 2.35, "N": -2.23, "O": -1.88, "Si": 3.37, "Zr": 4.4}}, "run_times": ["r²SCAN+rVV10 relaxation, perturbation theory with a field and Allen–Feldman sums in our DFT code (104 atoms): 509 s on 16 vCPUs (AMD EPYC)."]}